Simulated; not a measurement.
{"formula": "Zr3Ni2Zn9", "space_group": "Immm", "property": "Bader charges", "method": {"name": "r²SCAN, with Bader's analysis of the density", "program": "our DFT code", "known_error": "In our tests on over 100 crystals, our DFT code's and VASP's mean charges of an element differed by 0.01 e in the median, and by about 0.3 e at most, in perchlorates, where our DFT code's match a calculation with all the electrons."}, "notes": ["Sites are numbered by element in the order of the structure's list, and are given only where an element's atoms differ by 0.05 e or more.", "A Bader charge is not an oxidation state: in a salt it's usually smaller, and in an alloy it also counts how the atoms share the space.", "Our own script averages the atoms' charges, and gives any maximum of the density on a bond between two like atoms of a non-metal or metalloid to those atoms.", "Electrons between the atoms, as in an electride, count as an atom's unless the density has a maximum there."], "structure": {"cell": {"a": 4.172, "b": 8.854, "c": 11.498}, "sites": [["Zr", "2a", 0, 0, 0], ["Zr", "4i", 0, 0, 0.2992], ["Ni", "4h", 0, 0.1577, 0.5], ["Zn", "2d", 0.5, 0, 0.5], ["Zn", "8l", 0, 0.2792, 0.1332], ["Zn", "8l", 0, 0.3635, 0.3524]], "relaxed_in": "r²SCAN", "starting_structure": "a calculated one from the Alexandria database"}, "values": {"mean_charges_e": {"Zr": 1.49, "Ni": -0.58, "Zn": -0.37}, "charges_of_unlike_sites_e": {"Zr1": 1.42, "Zr2": 1.53, "Zn1": -0.06, "Zn2": -0.34, "Zn3": -0.47}, "mean_basin_volumes_Å3": {"Zr": 15.2, "Ni": 14.1, "Zn": 15.4}}, "ground_state": {"method": "r²SCAN", "program": "our DFT code", "energy_above_hull_meV_per_atom": 30, "magnetic_order": "none"}, "run_times": {"this_property": ["Our DFT code, r²SCAN single point with Bader charges (14 atoms, 432 k-points): 26 s on 16 vCPUs (AMD EPYC)."]}}